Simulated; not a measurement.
{"formula": "Y2Cu3Au", "space_group": "Imm2", "property": "Mössbauer parameters", "of": {"nucleus": "197Au"}, "method": {"name": "r²SCAN", "program": "dft", "known_error": "Those of linear gold(I) were 11 to 38% too small, and those of square-planar gold(III) up to 1.9 mm/s off, most of all where the measured one is near zero."}, "notes": ["Spin–orbit coupling is left out, which can move the gradients at and beside Au. In our tests it moved some heavy elements' by next to nothing, and Bi's in Bi₂Se₃ by over half.", "Where the asymmetry is near 1, the signs and Vzz's axis say little.", "The line was fitted to shifts from −1.47 to +2.45 mm/s, so one outside that range may be further off."], "values": {"sites": {"Au": {"isomer_shift_mm_per_s": null, "quadrupole_splitting_mm_per_s": -3.52, "Vzz_1e21_V_per_m2": -30.1, "asymmetry": 0.81, "Vzz_axis": "along c (towards a neighbouring Cu)"}}}, "structure": {"cell": {"a": 3.842, "b": 3.889, "c": 15.692}, "sites": [["Y", "2a", 0, 0, 0], ["Y", "2b", 0, 0.5, 0.2603], ["Cu", "2a", 0, 0, 0.4239], ["Cu", "2a", 0, 0, 0.5759], ["Cu", "2b", 0, 0.5, 0.8401], ["Au", "2b", 0, 0.5, 0.6757]], "relaxed_in": "r²SCAN", "starting_structure": "a calculated one from the Alexandria database"}, "ground_state": {"method": "r²SCAN", "program": "dft", "energy_above_hull_meV_per_atom": 78, "magnetic_order": "none"}, "notes_on_the_results": {"notes": ["The parameters are for atoms at rest. Velocities are for the γ ray of 77.3 keV. The splitting has the sign of eQVzz, for the ground level's tabulated quadrupole moment Q of +547 mb (Stone, IAEA, INDC(NDS)-0833, 2021).", "At Au the isomer shift comes out as +6.33 mm/s.", "By Löwdin's projections in the DFT code, Au's d orbitals hold 9.64 electrons, and dxy + dx²−y² − (dxz + dyz)/2 − dz² is +0.01, with z along the axis of Vzz. These counts move charge from anions to cations, so they compare only between sites with like neighbours, and to about 0.03 electron. A positive imbalance makes Vzz more positive, but uneven p orbitals, which aren't counted, often outweigh it.", "The isomer shift is against a source in Pt, from the density at the nucleus by a straight line that is fitted to the measured shifts of 12 sites. It misses those by nearly a fifth of their range, so the shift isn't given as a value."]}, "run_times": {"this_property": ["r²SCAN single point with electric field gradients (6 atoms, 3,456 k-points): 74 s on 4 vCPUs (Intel Xeon).", "r²SCAN single point with electric field gradients on a coarser k-mesh as a check (6 atoms, 1,600 k-points): 78 s on 4 vCPUs (Intel Xeon).", "r²SCAN single point (6 atoms, 800 k-points): 85 s on 4 vCPUs (Intel Xeon).", "Together these used 16 vCPU-minutes."]}}